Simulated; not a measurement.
{"formula": "Mg3Ru3Ga2B", "space_group": "P-62m", "property": "Mössbauer parameters", "of": {"nucleus": "99Ru"}, "method": {"name": "r²SCAN", "program": "dft", "known_error": "In our tests its isomer shifts missed 11 measured ones by 0.06 mm/s on average, of a range of 1.9."}, "notes": ["The parameters are for atoms at rest. Velocities are for the γ ray of 89.4 keV. The coupling is eQVzz, for the excited level's tabulated quadrupole moment Q of +231 mb (Stone, IAEA, INDC(NDS)-0833, 2021).", "The isomer shift is against Ru metal, from the density at the nucleus by a straight line that is fitted to the measured shifts of 11 sites. Four of those are complex ions, which we calculated in salts of our own choice. We haven't compared this nucleus's calculated couplings with measured ones."], "structure": {"cell": {"a": 6.806, "c": 3.11}, "sites": [["Mg", "3f", 0.3712, 0, 0], ["Ru", "3g", 0.7513, 0, 0.5], ["Ga", "2d", "1/3", "2/3", 0.5], ["B", "1a", 0, 0, 0]], "relaxed_in": "r²SCAN", "starting_structure": "a calculated one from the Alexandria database"}, "values": {"sites": {"Ru": {"isomer_shift_mm_per_s": -0.43, "quadrupole_coupling_mm_per_s": 0.11, "Vzz_1e21_V_per_m2": 1.41, "asymmetry": 0.04, "Vzz_axis": "at right angles to c"}}}, "ground_state": {"method": "r²SCAN", "program": "dft", "energy_above_hull_meV_per_atom": 54, "magnetic_order": "none"}, "notes_on_the_results": {"notes": ["By Löwdin's projections, Ru's d orbitals hold 7.65 electrons, and dxy + dx²−y² − (dxz + dyz)/2 − dz² is −0.27, with z along the axis of Vzz. These counts move charge from anions to cations, so they compare only between sites with like neighbours, and to about 0.03 electron. A positive imbalance makes Vzz more positive, but uneven p orbitals, which aren't counted, often outweigh it."]}, "run_times": {"this_property": ["r²SCAN single point with electric field gradients (9 atoms, 3,744 k-points): 25 s on 16 vCPUs (AMD EPYC).", "r²SCAN single point with electric field gradients (9 atoms, 2,000 k-points): 52 s on 4 vCPUs (AMD EPYC).", "r²SCAN single point (9 atoms, 1,024 k-points): 38 s on 4 vCPUs (AMD EPYC).", "Together these used 13 vCPU-minutes."]}}